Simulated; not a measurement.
{"formula": "La3Zr", "space_group": "I4/mmm", "property": "electric field gradients and quadrupole couplings", "method": {"name": "r²SCAN", "program": "dft", "known_error": "In our tests on 74 crystals, 83 quadrupole couplings of various elements lay typically 10% from the measured ones, and within 25% four times in five, though small ones can be far off."}, "notes": ["The gradients are for atoms at rest. Vzz is the tensor's principal value of largest size. A coupling is the size of eQVzz/h, for the isotope's tabulated quadrupole moment Q (Stone, IAEA, INDC(NDS)-0833, 2021). A site's number counts its element's sites in the structure's order."], "caution": "Some of these results are doubtful; see the notes after them.", "values": {"sites": {"La1": {"Vzz_1e21_V_per_m2": 10.8, "asymmetry": 0.0, "Vzz_axis": "along c", "isotope": "139La", "quadrupole_coupling_size_MHz": 53.6, "highest_NQR_line_MHz": 11.5}, "La2": {"Vzz_1e21_V_per_m2": -5.7, "asymmetry": 0.0, "Vzz_axis": "along c", "isotope": "139La", "quadrupole_coupling_size_MHz": 28.4, "highest_NQR_line_MHz": 6.08}, "Zr": {"Vzz_1e21_V_per_m2": -4.16, "asymmetry": 0.0, "isotope": "91Zr", "quadrupole_coupling_size_MHz": 17.7, "highest_NQR_line_MHz": 5.32}}}, "structure": {"cell": {"a": 5.023, "c": 10.213}, "sites": [["La", "2a", 0, 0, 0], ["La", "4d", 0, 0.5, 0.25], ["Zr", "2b", 0, 0, 0.5]], "relaxed_in": "r²SCAN", "starting_structure": "a calculated one from the Alexandria database"}, "ground_state": {"method": "r²SCAN", "program": "dft", "energy_above_hull_meV_per_atom": 162, "magnetic_order": "none"}, "notes_on_the_results": {"notes": ["At Zr, a coarser mesh of k-points may change the gradient by up to a quarter, or by 0.04 × 10²¹ V/m² where it is small."]}, "run_times": {"this_property": ["r²SCAN single point with electric field gradients (4 atoms, 8,192 k-points): 17 s on 16 vCPUs (Intel Xeon).", "r²SCAN single point with electric field gradients (4 atoms, 3,200 k-points): 17 s on 4 vCPUs (Intel Xeon).", "Together these used 5.7 vCPU-minutes."]}}